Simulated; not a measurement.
{"material": "Cmcm ZrSi₂(021) on Cmcm V₂B₃(010)", "family": "joints between two conductors", "design": {"substrate": "V2B3", "film": "ZrSi2", "fit": 1}, "method": "One abrupt interface between two stoichiometric slabs in vacuum, at 0 K, with the film strained to the substrate. Indices are on the axes of each space group's standard setting. Each crystal was relaxed beforehand in r²SCAN+rVV10 in VASP. The learned potential PET-MAD ranked its faces and endings, and with D3 chose the arrangement, and but for magnetic metals and some other magnets set the film's thinning and inner displacements and each slab's far face, which DFT holds as they are. r²SCAN+rVV10 in our DFT code (PAW, 480 eV, dipole correction) relaxed up to 6 Å on each side of the interface, and the same atoms of each slab alone, for up to three pairs of endings. The values are those of the pair with the highest work of separation less the cost of its two cuts, which is the potential's less what the bare slabs gain in DFT.", "check_against_measurements": {"summary": "The works were compared with published values for 30 pairs. The 6 pairs of solid elements, whose values rest on estimated surface energies, were 0.27 J/m² off (root mean square), but the 24 of a metal on a carbide, nitride or boride, mostly measured as liquid drops and then raised by 28% (the median by which the solid metals' calculated surface energies exceed their liquids' measured surface tensions), were 1.3 J/m² too high on average, and their differences hardly beat predicting none (1.15 against 1.26 J/m²). The work functions of 41 faces, nearly all of elements, were 0.31 eV off, and 0.11 eV too low on average. Works between other compounds, and the distance, are unchecked. About a fifth of the library was added after this comparison: most of its magnets, ordered alloys and semimetals, every crystal of over 24 atoms, and those with Pr, Nd or a noble gas.", "properties": {"work of separation": {"bar": "missed, with an error in a change of 1.18 J/m², against a bar of 0.45 and 1.44 for predicting no change", "least_change_taken_as_resolved": "1.45 J/m²"}, "contact potential": {"bar": "missed, with an error in a change of 0.41 eV, against a bar of 0.30 and 0.82 for predicting no change", "least_change_taken_as_resolved": "0.45 eV"}}}, "warnings": ["Nothing tests how far the two crystals would react in time, or whether this interface could be grown. Other faces, endings or oxygen contents can give very different values."], "substrate": {"formula": "V2B3", "space_group": "Cmcm", "lattice_lengths_A": [3.02, 18.328, 2.968], "face": "(010)", "cells_in_the_ending": 1, "outer_planes_before_relaxing": "V, B at 0.7 Å, B at 1.6 Å, V at 2.5 Å", "on_the_relaxed_bare_face": "each element's outermost atom lies at a depth of 0.0 Å for V and 0.6 Å for B", "bare_work_function_eV": 4.15}, "film": {"formula": "ZrSi2", "space_group": "Cmcm", "lattice_lengths_A": [3.682, 14.811, 3.664], "face": "(021)", "cells_in_the_ending": 1, "outer_planes_before_relaxing": "Si, Si at 0.3 Å, Zr₂ at 1.2 Å, Si at 2.0 Å", "on_the_relaxed_bare_face": "each element's outermost atom lies at a depth of 0.0 Å for Si and 1.1 Å for Zr", "note": "The lattice lengths are the unstrained crystal's, and the bare levels the strained film's.", "bare_work_function_eV": 4.87}, "fit": "3 cells of ZrSi₂(021) on 10 of V₂B₃(010), with [11-2] along [101], in 89.6 Å² and 272 atoms; the film is strained by +0.2% and −1.9% in the plane and +0.8% along its normal", "values": {"work_of_separation_J_per_m2": 4.2, "shortest_distance_across_A": 2.12, "contact_potential_eV": 0.73}, "standard_errors": {}, "definitions": {"work_of_separation_J_per_m2": "The energy to part the interface into two relaxed slabs, with the film still strained.", "shortest_distance_across_A": "The shortest distance between an atom of the substrate and one of the film.", "contact_potential_eV": "The film's work function less the substrate's, on the bare faces that join."}, "search": ["the learned potential PET-MAD, with D3's dispersion, relaxed 32 placings, and has a work of separation of 4.54 J/m² for this one", "V₂B₃ ends, before relaxing and in one cell of its face, in V, B at 0.7 Å, B at 1.6 Å, V at 2.5 Å", "ZrSi₂ ends, before relaxing and in one cell of its face, in Si, Si at 0.3 Å, Zr₂ at 1.2 Å, Si at 2.0 Å"], "other_endings": [], "bonding": "shortest distance across 2.12 Å (Si–B, the film's atom first); contacts within 1.17 times their covalent radii and 0.7 Å of both atoms' shortest: Si–B 5.6 per nm² at 2.12–2.28 Å, Si–V 22.3 per nm² at 2.34–2.85 Å, Zr–V 5.6 per nm² at 2.89–3.13 Å", "structure": {"cell_A": [[5.936, 6.04, 0.0], [-5.936, 9.061, 0.0], [0.0, 0.0, 44.8]], "symbols": "V B B V B B V B B V V B B V B B V B B V V B B V B B V B B V V B B V B B V B B V V B B V B B V B B V V B B V B B V B B V V B B V B B V B B V V B B V B B V B B V V B B V B B V B B V V B B V B B V B B V V B B V B B V B B V V B B V B B V B B V V B B V B B V B B V V B B V B B V B B V V B B V B B V B B V V B B V B B V B B V V B B V B B V B B V V B B V B B V B B V V B B V B B V B B V V B B V B B V B B V Si Si Zr Zr Si Si Si Si Zr Zr Si Si Si Si Zr Zr Si Si Si Si Zr Zr Si Si Si Si Zr Zr Si Si Si Si Zr Zr Si Si Si Si Zr Zr Si Si Si Si Zr Zr Si Si Si Si Zr Zr Si Si Si Si Zr Zr Si Si Si Si Zr Zr Si Si Si Si Zr Zr Si Si", "substrate_atoms": 200, "positions_from_the_learned_potential_A": [[-2.22, 7.55, 7.27], [-0.74, 6.04, 7.78], [-2.23, 9.06, 8.75], [-0.74, 7.55, 9.66], [-2.23, 9.06, 10.48], [-0.74, 6.04, 11.34], [-2.23, 7.55, 12.2], [-0.74, 9.06, 13.06], [-2.23, 9.06, 14.0], [-0.74, 7.55, 14.67], [-2.23, 9.06, 16.31], [-0.74, 7.55, 16.97], [-2.23, 7.55, 17.91], [-0.74, 9.06, 18.78], [-2.23, 7.54, 19.63], [-0.75, 7.55, 20.48], [-2.24, 6.02, 21.34], [-0.77, 7.54, 22.2], [-2.26, 7.52, 23.16], [-0.77, 6.02, 23.76], [-2.22, 10.57, 7.27], [-0.74, 9.06, 7.78], [-2.23, 12.08, 8.75], [-0.74, 10.57, 9.66], [-2.23, 12.08, 10.48], [-0.74, 9.06, 11.34], [-2.23, 10.57, 12.2], [-0.74, 12.08, 13.06], [-2.23, 12.08, 14.0], [-0.74, 10.57, 14.67], [-2.23, 12.08, 16.31], [-0.74, 10.57, 16.97], [-2.23, 10.57, 17.91], [-0.74, 12.08, 18.78], [-2.23, 10.57, 19.63], [-0.74, 10.57, 20.48], [-2.24, 9.06, 21.32], [-0.73, 10.58, 22.2], [-2.24, 10.58, 23.03], [-0.83, 9.08, 23.74], [0.74, 1.51, 7.27], [-3.71, 9.06, 7.78], [0.74, 3.02, 8.75], [-3.71, 10.57, 9.66], [0.74, 3.02, 10.48], [-3.71, 9.06, 11.34], [0.74, 1.51, 12.2], [2.23, 3.02, 13.06], [0.74, 3.02, 14.0], [-3.71, 10.57, 14.67], [0.74, 3.02, 16.31], [-3.71, 10.57, 16.97], [0.74, 1.51, 17.91], [2.23, 3.02, 18.78], [0.74, 1.51, 19.62], [-3.71, 10.57, 20.47], [-5.19, 9.06, 21.33], [-3.73, 10.58, 22.18], [0.75, 1.55, 23.14], [-3.76, 9.07, 23.77], [0.74, 4.53, 7.27], [2.23, 3.01, 7.78], [0.74, 6.04, 8.75], [2.23, 4.53, 9.66], [0.74, 6.04, 10.48], [2.23, 3.02, 11.34], [0.74, 4.53, 12.2], [2.23, 6.04, 13.06], [0.74, 6.04, 14.0], [2.23, 4.53, 14.67], [0.74, 6.04, 16.31], [2.23, 4.53, 16.97], [0.74, 4.53, 17.91], [2.23, 6.04, 18.78], [0.74, 4.53, 19.63], [2.24, 4.54, 20.48], [0.75, 3.04, 21.33], [2.26, 4.57, 22.2], [0.77, 4.57, 23.06], [2.27, 3.04, 23.72], [0.74, 7.55, 7.27], [2.23, 6.04, 7.78], [0.74, 9.06, 8.75], [2.23, 7.55, 9.66], [0.74, 9.06, 10.48], [2.23, 6.04, 11.34], [0.74, 7.55, 12.2], [2.23, 9.06, 13.06], [0.74, 9.06, 14.0], [2.23, 7.55, 14.67], [0.74, 9.06, 16.31], [2.23, 7.55, 16.97], [0.74, 7.55, 17.91], [2.23, 9.06, 18.78], [0.74, 7.55, 19.63], [2.23, 7.55, 20.49], [0.74, 6.05, 21.33], [2.23, 7.55, 22.22], [0.71, 7.53, 23.1], [2.3, 6.08, 23.81], [0.74, 10.57, 7.27], [2.23, 9.06, 7.78], [0.74, 12.08, 8.75], [2.23, 10.57, 9.66], [0.74, 12.08, 10.48], [2.23, 9.06, 11.34], [0.74, 10.57, 12.2], [-3.71, 6.04, 13.06], [0.74, 12.08, 14.0], [2.23, 10.57, 14.67], [0.74, 12.08, 16.31], [2.23, 10.57, 16.97], [0.74, 10.57, 17.91], [-3.71, 6.04, 18.78], [0.75, 10.57, 19.63], [2.22, 10.56, 20.5], [0.74, 9.06, 21.35], [2.21, 10.56, 22.26], [0.73, 10.55, 23.17], [2.19, 8.99, 23.86], [0.74, 13.59, 7.27], [-3.71, 6.04, 7.78], [-5.19, 9.06, 8.75], [-3.71, 7.55, 9.66], [-5.19, 9.06, 10.48], [-3.71, 6.04, 11.34], [0.74, 13.59, 12.2], [-3.71, 9.06, 13.06], [-5.19, 9.06, 14.0], [-3.71, 7.55, 14.67], [-5.19, 9.06, 16.31], [-3.71, 7.55, 16.97], [0.74, 13.59, 17.91], [-3.71, 9.06, 18.78], [0.75, 13.58, 19.63], [-3.71, 7.54, 20.49], [0.75, 12.07, 21.34], [-3.71, 7.5, 22.24], [0.75, 13.55, 23.1], [-3.7, 5.98, 23.94], [3.71, 4.53, 7.27], [-0.74, 12.08, 7.78], [3.71, 6.04, 8.75], [-0.74, 13.59, 9.66], [3.71, 6.04, 10.48], [-0.74, 12.08, 11.34], [3.71, 4.53, 12.2], [5.19, 6.04, 13.06], [3.71, 6.04, 14.0], [-0.74, 13.59, 14.67], [3.71, 6.04, 16.31], [-0.74, 13.59, 16.97], [3.71, 4.53, 17.91], [5.19, 6.04, 18.78], [3.72, 4.54, 19.62], [-0.74, 13.59, 20.48], [-2.22, 12.09, 21.32], [-0.73, 13.58, 22.21], [3.74, 4.55, 23.13], [-0.74, 12.06, 23.81], [3.71, 7.55, 7.27], [5.2, 6.04, 7.78], [3.71, 9.06, 8.75], [-0.74, 1.51, 9.66], [3.71, 9.06, 10.48], [5.19, 6.04, 11.34], [3.71, 7.55, 12.2], [-0.74, 3.02, 13.06], [3.71, 9.06, 14.0], [-0.74, 1.51, 14.67], [3.71, 9.06, 16.31], [-0.74, 1.51, 16.97], [3.71, 7.55, 17.91], [-0.74, 3.02, 18.78], [3.71, 7.55, 19.63], [-0.74, 1.52, 20.48], [3.73, 6.05, 21.33], [-0.72, 1.54, 22.21], [3.74, 7.58, 23.09], [5.26, 6.03, 23.74], [-2.22, 4.53, 7.27], [-0.74, 3.01, 7.78], [-2.23, 6.04, 8.75], [-0.74, 4.53, 9.66], [-2.23, 6.04, 10.48], [-0.74, 3.02, 11.34], [-2.23, 4.53, 12.2], [-0.74, 6.04, 13.06], [-2.23, 6.04, 14.0], [-0.74, 4.53, 14.67], [-2.23, 6.04, 16.31], [-0.74, 4.53, 16.97], [-2.23, 4.53, 17.91], [-0.74, 6.04, 18.78], [-2.23, 4.53, 19.63], [-0.74, 4.53, 20.48], [3.71, 9.06, 21.35], [-0.75, 4.53, 22.21], [-2.23, 4.52, 23.12], [-0.71, 3.08, 23.82], [-4.2, 7.32, 37.53], [-1.49, 11.25, 37.07], [-3.7, 9.81, 36.45], [-0.76, 13.89, 36.29], [2.89, 3.33, 35.57], [-4.04, 7.43, 35.2], [0.06, 12.27, 34.26], [-2.81, 10.39, 33.84], [-5.07, 8.91, 33.17], [3.76, 3.9, 32.9], [-2.48, 8.45, 32.23], [0.57, 12.6, 31.89], [-1.26, 11.41, 30.92], [-4.15, 9.51, 30.58], [-0.5, 14.04, 29.89], [-1.56, 9.09, 29.61], [-3.82, 7.59, 28.9], [-0.81, 11.77, 28.44], [-2.61, 10.55, 27.52], [-5.46, 8.55, 27.4], [3.95, 4.17, 26.28], [-2.75, 8.12, 26.28], [0.67, 13.57, 25.24], [-2.31, 10.62, 25.14], [-0.25, 1.28, 37.53], [2.47, 5.21, 37.07], [0.26, 3.77, 36.45], [3.2, 7.85, 36.29], [0.91, 6.35, 35.57], [-0.09, 1.39, 35.2], [4.01, 6.23, 34.26], [1.15, 4.35, 33.84], [-1.12, 2.87, 33.17], [1.78, 6.92, 32.9], [1.48, 2.41, 32.23], [4.53, 6.56, 31.89], [2.69, 5.37, 30.92], [-0.2, 3.47, 30.58], [3.45, 7.99, 29.91], [2.4, 2.99, 29.61], [0.14, 1.49, 28.9], [3.19, 5.56, 28.57], [1.35, 4.4, 27.57], [-1.53, 2.58, 27.42], [2.09, 7.11, 26.83], [0.94, 1.95, 26.18], [4.04, 7.44, 25.21], [1.07, 4.52, 25.17], [-2.23, 4.3, 37.53], [0.49, 8.23, 37.07], [-1.72, 6.79, 36.45], [1.22, 10.87, 36.29], [-1.07, 9.37, 35.57], [-2.06, 4.41, 35.2], [2.04, 9.25, 34.26], [-0.83, 7.37, 33.84], [-3.1, 5.89, 33.17], [-0.2, 9.94, 32.9], [-0.5, 5.43, 32.23], [2.55, 9.58, 31.89], [0.71, 8.39, 30.92], [-2.18, 6.49, 30.58], [1.45, 11.08, 29.89], [0.43, 6.03, 29.62], [-1.89, 4.55, 29.02], [1.22, 8.8, 28.61], [-0.53, 7.61, 27.61], [-3.57, 5.67, 27.27], [0.16, 10.17, 26.4], [-1.01, 5.23, 26.55], [2.86, 9.75, 25.96], [0.16, 7.61, 25.26]], "relaxed_positions_A": [[-2.22, 7.55, 7.27], [-0.74, 6.04, 7.78], [-2.23, 9.06, 8.75], [-0.74, 7.55, 9.66], [-2.23, 9.06, 10.48], [-0.74, 6.04, 11.34], [-2.23, 7.55, 12.2], [-0.74, 9.06, 13.06], [-2.23, 9.06, 14.0], [-0.74, 7.55, 14.67], [-2.23, 9.06, 16.31], [-0.74, 7.55, 16.97], [-2.23, 7.55, 17.91], [-0.74, 9.06, 18.78], [-2.23, 7.54, 19.64], [-0.75, 7.55, 20.51], [-2.24, 6.03, 21.38], [-0.77, 7.54, 22.24], [-2.26, 7.54, 23.2], [-0.75, 6.04, 23.8], [-2.22, 10.57, 7.27], [-0.74, 9.06, 7.78], [-2.23, 12.08, 8.75], [-0.74, 10.57, 9.66], [-2.23, 12.08, 10.48], [-0.74, 9.06, 11.34], [-2.23, 10.57, 12.2], [-0.74, 12.08, 13.06], [-2.23, 12.08, 14.0], [-0.74, 10.57, 14.67], [-2.23, 12.08, 16.31], [-0.74, 10.57, 16.97], [-2.23, 10.57, 17.91], [-0.74, 12.08, 18.78], [-2.23, 10.57, 19.63], [-0.74, 10.57, 20.5], [-2.24, 9.05, 21.35], [-0.73, 10.58, 22.22], [-2.24, 10.58, 23.06], [-0.83, 9.08, 23.76], [0.74, 1.51, 7.27], [-3.71, 9.06, 7.78], [0.74, 3.02, 8.75], [-3.71, 10.57, 9.66], [0.74, 3.02, 10.48], [-3.71, 9.06, 11.34], [0.74, 1.51, 12.2], [2.23, 3.02, 13.06], [0.74, 3.02, 14.0], [-3.71, 10.57, 14.67], [0.74, 3.02, 16.31], [-3.71, 10.57, 16.97], [0.74, 1.51, 17.91], [2.23, 3.02, 18.78], [0.74, 1.51, 19.63], [-3.71, 10.57, 20.49], [-5.19, 9.05, 21.35], [-3.73, 10.58, 22.21], [0.75, 1.54, 23.17], [-3.76, 9.08, 23.8], [0.74, 4.53, 7.27], [2.23, 3.01, 7.78], [0.74, 6.04, 8.75], [2.23, 4.53, 9.66], [0.74, 6.04, 10.48], [2.23, 3.02, 11.34], [0.74, 4.53, 12.2], [2.23, 6.04, 13.06], [0.74, 6.04, 14.0], [2.23, 4.53, 14.67], [0.74, 6.04, 16.31], [2.23, 4.53, 16.97], [0.74, 4.53, 17.91], [2.23, 6.04, 18.78], [0.74, 4.53, 19.64], [2.23, 4.54, 20.49], [0.75, 3.03, 21.36], [2.26, 4.56, 22.22], [0.77, 4.57, 23.09], [2.26, 3.04, 23.75], [0.74, 7.55, 7.27], [2.23, 6.04, 7.78], [0.74, 9.06, 8.75], [2.23, 7.55, 9.66], [0.74, 9.06, 10.48], [2.23, 6.04, 11.34], [0.74, 7.55, 12.2], [2.23, 9.06, 13.06], [0.74, 9.06, 14.0], [2.23, 7.55, 14.67], [0.74, 9.06, 16.31], [2.23, 7.55, 16.97], [0.74, 7.55, 17.91], [2.23, 9.06, 18.78], [0.74, 7.55, 19.64], [2.23, 7.56, 20.51], [0.75, 6.05, 21.35], [2.23, 7.55, 22.25], [0.72, 7.53, 23.14], [2.29, 6.08, 23.84], [0.74, 10.57, 7.27], [2.23, 9.06, 7.78], [0.74, 12.08, 8.75], [2.23, 10.57, 9.66], [0.74, 12.08, 10.48], [2.23, 9.06, 11.34], [0.74, 10.57, 12.2], [-3.71, 6.04, 13.06], [0.74, 12.08, 14.0], [2.23, 10.57, 14.67], [0.74, 12.08, 16.31], [2.23, 10.57, 16.97], [0.74, 10.57, 17.91], [-3.71, 6.04, 18.78], [0.75, 10.57, 19.64], [2.22, 10.56, 20.53], [0.74, 9.06, 21.37], [2.22, 10.55, 22.3], [0.72, 10.55, 23.2], [2.18, 8.98, 23.9], [0.74, 13.59, 7.27], [-3.71, 6.04, 7.78], [-5.19, 9.06, 8.75], [-3.71, 7.55, 9.66], [-5.19, 9.06, 10.48], [-3.71, 6.04, 11.34], [0.74, 13.59, 12.2], [-3.71, 9.06, 13.06], [-5.19, 9.06, 14.0], [-3.71, 7.55, 14.67], [-5.19, 9.06, 16.31], [-3.71, 7.55, 16.97], [0.74, 13.59, 17.91], [-3.71, 9.06, 18.78], [0.75, 13.59, 19.64], [-3.71, 7.54, 20.51], [0.74, 12.07, 21.37], [-3.71, 7.51, 22.27], [0.75, 13.55, 23.12], [-3.71, 5.99, 23.93], [3.71, 4.53, 7.27], [-0.74, 12.08, 7.78], [3.71, 6.04, 8.75], [-0.74, 13.59, 9.66], [3.71, 6.04, 10.48], [-0.74, 12.08, 11.34], [3.71, 4.53, 12.2], [5.19, 6.04, 13.06], [3.71, 6.04, 14.0], [-0.74, 13.59, 14.67], [3.71, 6.04, 16.31], [-0.74, 13.59, 16.97], [3.71, 4.53, 17.91], [5.19, 6.04, 18.78], [3.72, 4.54, 19.63], [-0.74, 13.59, 20.5], [-2.22, 12.09, 21.34], [-0.74, 13.58, 22.23], [3.74, 4.55, 23.16], [-0.75, 12.06, 23.82], [3.71, 7.55, 7.27], [5.2, 6.04, 7.78], [3.71, 9.06, 8.75], [-0.74, 1.51, 9.66], [3.71, 9.06, 10.48], [5.19, 6.04, 11.34], [3.71, 7.55, 12.2], [-0.74, 3.02, 13.06], [3.71, 9.06, 14.0], [-0.74, 1.51, 14.67], [3.71, 9.06, 16.31], [-0.74, 1.51, 16.97], [3.71, 7.55, 17.91], [-0.74, 3.02, 18.78], [3.71, 7.56, 19.64], [-0.74, 1.52, 20.51], [3.72, 6.06, 21.36], [-0.72, 1.54, 22.24], [3.74, 7.58, 23.13], [5.25, 6.04, 23.77], [-2.22, 4.53, 7.27], [-0.74, 3.01, 7.78], [-2.23, 6.04, 8.75], [-0.74, 4.53, 9.66], [-2.23, 6.04, 10.48], [-0.74, 3.02, 11.34], [-2.23, 4.53, 12.2], [-0.74, 6.04, 13.06], [-2.23, 6.04, 14.0], [-0.74, 4.53, 14.67], [-2.23, 6.04, 16.31], [-0.74, 4.53, 16.97], [-2.23, 4.53, 17.91], [-0.74, 6.04, 18.78], [-2.23, 4.53, 19.65], [-0.74, 4.53, 20.51], [3.71, 9.06, 21.38], [-0.74, 4.53, 22.24], [-2.23, 4.51, 23.18], [-0.68, 3.07, 23.86], [-4.22, 7.33, 37.61], [-1.51, 11.25, 37.15], [-3.71, 9.82, 36.53], [-0.77, 13.89, 36.37], [2.87, 3.33, 35.65], [-4.06, 7.43, 35.28], [0.04, 12.27, 34.34], [-2.82, 10.4, 33.93], [-5.09, 8.91, 33.25], [3.74, 3.91, 32.99], [-2.49, 8.46, 32.31], [0.55, 12.6, 31.97], [-1.28, 11.41, 31.0], [-4.17, 9.52, 30.66], [-0.51, 14.05, 29.98], [-1.57, 9.09, 29.68], [-3.84, 7.6, 28.98], [-0.82, 11.77, 28.55], [-2.59, 10.55, 27.57], [-5.5, 8.57, 27.43], [3.94, 4.17, 26.35], [-2.78, 8.12, 26.34], [0.64, 13.54, 25.28], [-2.31, 10.63, 25.18], [-0.26, 1.28, 37.61], [2.45, 5.21, 37.15], [0.24, 3.77, 36.53], [3.18, 7.85, 36.37], [0.89, 6.35, 35.65], [-0.1, 1.39, 35.28], [4.0, 6.23, 34.34], [1.13, 4.36, 33.93], [-1.14, 2.87, 33.25], [1.76, 6.93, 32.99], [1.46, 2.42, 32.31], [4.51, 6.56, 31.97], [2.68, 5.37, 31.0], [-0.21, 3.48, 30.66], [3.43, 8.0, 29.99], [2.38, 3.0, 29.67], [0.11, 1.5, 28.98], [3.17, 5.58, 28.65], [1.33, 4.43, 27.63], [-1.55, 2.57, 27.47], [2.07, 7.12, 26.89], [0.95, 1.97, 26.28], [4.02, 7.45, 25.25], [1.07, 4.51, 25.21], [-2.24, 4.31, 37.61], [0.47, 8.23, 37.15], [-1.74, 6.8, 36.53], [1.21, 10.87, 36.37], [-1.09, 9.37, 35.65], [-2.08, 4.41, 35.28], [2.02, 9.25, 34.34], [-0.85, 7.38, 33.93], [-3.11, 5.89, 33.25], [-0.22, 9.95, 32.99], [-0.52, 5.44, 32.31], [2.53, 9.58, 31.97], [0.7, 8.39, 31.0], [-2.19, 6.5, 30.66], [1.43, 11.07, 29.98], [0.41, 6.04, 29.7], [-1.9, 4.56, 29.08], [1.18, 8.77, 28.69], [-0.56, 7.59, 27.67], [-3.57, 5.67, 27.37], [0.14, 10.18, 26.47], [-1.03, 5.21, 26.59], [2.8, 9.77, 26.02], [0.12, 7.63, 25.33]], "largest_force_eV_per_A": 0.017}, "run_times": ["structure search with the learned potential PET-MAD and D3 (272 atoms): 360 s on 16 vCPUs (AMD EPYC).", "r²SCAN+rVV10 relaxation of a slab in our DFT code, 3 runs (72 to 272 atoms): 92 to 781 s each on 16 vCPUs (Intel Xeon).", "r²SCAN+rVV10 single point of a slab in our DFT code (272 atoms): 554 s on 60 vCPUs (Intel Xeon).", "r²SCAN+rVV10 single point of a slab in our DFT code, 2 runs (72 to 200 atoms): 41 to 151 s each on 16 vCPUs (Intel Xeon)."]}